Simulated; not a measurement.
{"formula": "AgZnSb", "space_group": "C2/m", "property": "electric field gradients and quadrupole couplings", "method": {"name": "r²SCAN", "program": "dft", "known_error": "In our tests on 74 crystals, 83 quadrupole couplings of various elements lay typically 10% from the measured ones, and within 25% four times in five, though small ones can be far off."}, "notes": ["The gradients are for atoms at rest. Vzz is the tensor's principal value of largest size. A coupling is the size of eQVzz/h, for the isotope's tabulated quadrupole moment Q (Stone, IAEA, INDC(NDS)-0833, 2021).", "Spin–orbit coupling is left out, which can move the gradients at and beside Sb. In our tests it moved some heavy elements' by next to nothing, and Bi's in Bi₂Se₃ by over half."], "caution": "Some of these results are doubtful; see the notes after them.", "values": {"sites": {"Ag": {"Vzz_1e21_V_per_m2": 11.1, "asymmetry": 0.07}, "Zn": {"Vzz_1e21_V_per_m2": -2.59, "asymmetry": 0.48, "isotope": "67Zn", "quadrupole_coupling_size_MHz": 7.64, "highest_NQR_line_MHz": 2.2}, "Sb": {"Vzz_1e21_V_per_m2": -10.3, "asymmetry": 0.12, "Vzz_axis": "at 50° to its shortest bond (to Zn)", "isotope": "121Sb", "quadrupole_coupling_size_MHz": 136, "highest_NQR_line_MHz": 40.6}}}, "structure": {"cell": {"a": 7.904, "b": 4.801, "c": 7.437, "beta": 105.93}, "sites": [["Ag", "4i", 0.1963, 0, 0.062], ["Zn", "4i", 0.0626, 0, 0.3561], ["Sb", "4i", 0.2948, 0, 0.7188]], "relaxed_in": "r²SCAN", "starting_structure": "a calculated one from the Alexandria database"}, "ground_state": {"method": "r²SCAN", "program": "dft", "energy_above_hull_meV_per_atom": 78, "magnetic_order": "none"}, "notes_on_the_results": {"notes": ["By Löwdin's projections, Sb's p orbital along the axis of Vzz holds 1.49 electrons, and the two across it 1.38 each on average. These counts move charge from anions to cations, so they compare only between sites with like neighbours, and to about 0.03 electron. In our tests an imbalance of under 0.2 electron followed the gradient poorly.", "At Ag and Zn, a coarser mesh of k-points may change the gradient by up to a quarter, or by 0.04 × 10²¹ V/m² where it is small."]}, "run_times": {"this_property": ["r²SCAN single point with electric field gradients, 2 runs (6 atoms): 15 s (1,400 k-points) and 43 s (3,249 k-points) on 16 vCPUs (Intel Xeon).", "r²SCAN single point (6 atoms, 726 k-points): 21 s on 4 vCPUs (AMD EPYC).", "Together these used 17 vCPU-minutes."]}}